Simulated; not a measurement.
{"title": "On NiCl₂(10-14), one Ni atom takes 1 dmpe", "sort": "ligand addition", "process": "A model of a step in thermal atomic layer etching. Materials and reagents are varied systematically, so this pair needn't be a known or workable etch.", "surface": "NiCl₂(10-14). The reacting atom is one of the top Ni atoms, chosen for its low coordination. It starts with 5 Cl as neighbours, of which no Cl is terminal.", "notation": "Each energy is that of its equation's right side less the left, so it's negative where energy is released. What isn't in square brackets is a gas. dmpe is 1,2-bis(dimethylphosphino)ethane.", "series": [{"series": "On chlorides, heavier halides and chlorinated surfaces, a metal atom takes 1 dmpe", "what_changes": "the surface", "here": "NiCl₂(10-14)"}, {"series": "On the (10-14) face of a dichloride of the CdCl₂ type, a metal atom takes 1 dmpe", "what_changes": "the compound", "here": "NiCl₂"}, {"series": "On NiCl₂(10-14), one Ni atom takes 1 of a neutral base", "what_changes": "the ligand", "here": "dmpe"}], "method": {"slab": "The slab was cut from the crystal, at r²SCAN+rVV10's lattice, as a stoichiometric and nonpolar one whose ending the learned potential PET-MAD chose. Both its sides were relaxed in r²SCAN+rVV10 before its lowest atoms were held. Its ions start in high spin, all parallel. The searches for lower electronic states keep that order, and no Hubbard U is used. For this record DFT relaxed all but the 18 held atoms of the slab's 72 (Ni₂₄Cl₄₈), in a periodic cell of 12.48 by 12.48 Å at 112° (1.44 nm²) that is 27.5 Å high.", "dft": "Plane-wave PAW DFT in our DFT code, with a cutoff of 570 eV (around which the plane waves fade out), the Γ point alone, Gaussian smearing of 0.02 eV and a dipole correction. Each gas is one molecule in a box, at the same cutoff. Structures were converged on r²SCAN+rVV10's own forces, to 0.03 eV/Å unless a doubt says otherwise, by our optimiser, in which a learned potential only chooses the next point. Each energy is then a single point with a search for lower electronic states, magnetic ones included. The values in HSE06-D3(BJ), rev-vdW-DF2, RPBE and ωB97M-V are such single points on r²SCAN+rVV10's structures, and not those methods' own minima or saddles. RPBE has no dispersion term, so can put a state that dispersion binds, as it does a large adsorbed molecule, far too high.", "search": "Each changed surface was searched with the potential PET-MAD-S 1.6, learned from r²SCAN without spin, with D3(BJ) added, in 288 to 480 relaxations from random starts, short hot dynamics, ligands placed anew and hops of anions. That potential was shown Mg in place of Ni, and Zn for the reacting atom, and in a second search Ni itself there, for low spin. The lowest forms were then annealed and ranked again by a second learned potential, for further starts. Only forms in which every ligand is whole and bonded to the reacting atom, and no other metal atom has moved by over 1.6 Å, were counted. Those counts include a deeper search, from new starts and with more moves of anions, for the surface without its Ni atom and 2 Cl. The vacancy was also searched without the limit on moves, which gained 0.1 eV at most. Molecules' shapes and spins were searched with the learned potential OrbMol-v2. DFT relaxed the lowest one or few of each, and its own lowest is given. A lower form may exist.", "crystal": "The bulk crystal is NiCl₂ in the space group R-3m, relaxed in r²SCAN+rVV10, with a 7×7×7 mesh of k-points. It starts as a ferromagnet, and its largest moment in μB ends at 1.7 in HSE06-D3(BJ), 1.5 in RPBE, 1.4 in rev-vdW-DF2, 1.6 in r²SCAN+rVV10 and 1.7 in ωB97M-V."}, "known_errors": ["This sort of step hasn't been checked against measurements on surfaces.", "A search with twice the effort and another seed led DFT to a form of one of the changed surfaces over 0.1 eV lower in 11 of 46 repeated cases (by up to 1.33 eV). Those repeats were made without any deeper search. On halides, slabs with 1.5 to 2.1 times the atoms changed 12 cases' energies by 0.076 eV on average (2.1% of their mean size), and by at most 0.22. VASP, on the same structures and where it found the same total moments, changed 26 cases' energies by 0.035 eV on average (1.3% of their mean size), and by at most 0.18. A finer k-mesh changed 24 cases' energies by 0.007 eV on average (0.2% of their mean size), and by at most 0.08.", "With two or more ligands on the atom, one search alone can miss a far lower form. ", "Molecules and crystals passed our check of the changes between like cases, against measured or tabulated enthalpies, which include the vibrations that these energies lack. r²SCAN+rVV10's mean errors, with their shares of the enthalpies' mean size, were 0.17 eV (5%) for 19 sublimations of halides, 0.10 eV (9%) for 13 gaseous dimers and adducts, 0.31 eV (33%) for 9 gas reactions that each exchange two to four F for Cl (half of it from InF₃ alone) and 0.33 eV (35%) for 4 reactions that form gaseous acetylacetonates. In the first two groups its values mostly lie above the enthalpies. On r²SCAN+rVV10's structures the four shares were 4, 8, 50 and 52% in HSE06-D3(BJ); 11, 10, 39 and 46% in rev-vdW-DF2; 43, 42, 41 and 53% in RPBE; 4, 5, 35 and 24% in ωB97M-V.", "Energies are electronic ones, extrapolated to no smearing, with no zero-point, thermal or entropy terms and no spin–orbit coupling. They hold for this slab and coverage, and the slab's size wasn't varied for this case.", "These are differences between minima. No barrier was calculated, nor any decomposition of the ligands, and each gas is the one written molecule, though some would condense or form larger ones."], "values": [{"quantity": "energy to take up the last ligand", "definition": "[the starting surface] + dmpe → [the surface with 1 dmpe on its Ni atom]", "eV": {"r²SCAN+rVV10": -2.76, "HSE06-D3(BJ)": -2.67, "rev-vdW-DF2": -2.68, "RPBE": -1.15, "ωB97M-V": -2.61}, "agreement": "The 4 methods with dispersion agree on the sign, and span 0.15 eV, or 5% of r²SCAN+rVV10's value. RPBE, without dispersion, has the same sign as r²SCAN+rVV10."}, {"quantity": "energy for the atom to leave with its ligands", "definition": "[the surface with 1 dmpe on its Ni atom] → [the surface without its Ni atom and 2 Cl] + NiCl₂(dmpe)", "eV": {"r²SCAN+rVV10": 3.04, "HSE06-D3(BJ)": 3.31, "rev-vdW-DF2": 2.16, "RPBE": 0.06, "ωB97M-V": 3.59}, "agreement": "The 4 methods with dispersion agree on the sign, and span 1.43 eV, or 47% of r²SCAN+rVV10's value. RPBE, without dispersion, has the same sign as r²SCAN+rVV10."}, {"quantity": "energy for the atom to leave as its plain halide", "definition": "[the starting surface] → [the surface without its Ni atom and 2 Cl] + NiCl₂", "eV": {"r²SCAN+rVV10": 3.42, "HSE06-D3(BJ)": 3.31, "rev-vdW-DF2": 2.75, "RPBE": 1.39, "ωB97M-V": 3.47}, "agreement": "The 4 methods with dispersion agree on the sign, and span 0.72 eV, or 21% of r²SCAN+rVV10's value. RPBE, without dispersion, has the same sign as r²SCAN+rVV10."}, {"quantity": "energy of the whole removal from this site", "definition": "[the starting surface] + dmpe → [the surface without its Ni atom and 2 Cl] + NiCl₂(dmpe)", "eV": {"r²SCAN+rVV10": 0.28, "HSE06-D3(BJ)": 0.64, "rev-vdW-DF2": -0.52, "RPBE": -1.1, "ωB97M-V": 0.98}, "agreement": "The 4 methods with dispersion disagree on the sign, and span 1.50 eV, at least twice the size of r²SCAN+rVV10's value. RPBE, without dispersion, has the opposite sign to r²SCAN+rVV10."}, {"quantity": "energy of the whole removal from the bulk crystal", "definition": "[one Ni atom's share of the bulk crystal] + dmpe → NiCl₂(dmpe)", "eV": {"r²SCAN+rVV10": -0.53, "HSE06-D3(BJ)": -0.1, "rev-vdW-DF2": -1.24, "RPBE": -1.6, "ωB97M-V": 0.14}, "agreement": "The 4 methods with dispersion disagree on the sign, and span 1.38 eV, at least twice the size of r²SCAN+rVV10's value. RPBE, without dispersion, has the same sign as r²SCAN+rVV10."}], "notes": ["For NiCl₂(dmpe), a form whose total moment is 2 μB larger lies only 0.28 eV higher in r²SCAN+rVV10. The other methods didn't calculate it."], "states": {"about": "All of these are r²SCAN+rVV10's, unless a key names another method. An atom's number is its place in the cell, and a bonded neighbour is any atom within about 1.3 times the sum of the covalent radii. Atoms' moments are Hirshfeld's. A slab's gap and edges are those of the whole thin slab at its k-points, surface states and underside included, so they aren't the material's own. Where a molecule has no bound empty level, its LUMO is a state of its box. The dipole is the whole cell's, and is positive where its positive end is on top. Numbers differ from state to state. Positions are those of the reacting atom, its ligands and their bonded neighbours, or of the atoms around a vacancy, with the vacuum along +z.", "each": [{"state": "the starting surface", "formula": "Ni₂₄Cl₄₈", "bonded_neighbours_Å": {"Ni23": "Cl61 2.30, Cl66 2.30, Cl48 2.32, Cl58 2.41, Cl57 2.41"}, "bonds_that_tie_it_to_the_surface_Å": {"Ni23": [2.3, 2.3, 2.32, 2.41, 2.41]}, "bader_charges_e": {"Ni23": 1.11}, "moments_muB": {"cell": 48.0, "Ni23": 1.62, "sizes on the other Ni": "1.59 to 1.62"}, "gap_eV": {"r²SCAN+rVV10": 1.77, "HSE06-D3(BJ)": 3.66}, "band_edges_from_the_vacuum_eV": {"r²SCAN+rVV10": {"highest_filled": -6.74, "lowest_empty": -4.97}, "HSE06-D3(BJ)": {"highest_filled": -7.54, "lowest_empty": -3.88}}, "dipole_e_Å": 0.0, "positions_Å": "Ni23 9.66 1.98 13.49; Cl48 9.74 2.10 11.17; Cl57 9.17 4.34 13.56; Cl58 12.03 2.41 13.56; Cl61 10.26 -0.20 13.86; Cl66 7.41 1.73 13.87"}, {"state": "the surface with 1 dmpe on its Ni atom", "formula": "Ni₂₄P₂C₆H₁₆Cl₄₈", "other_starts_relaxed_by_dft_lie_higher_by_eV": [0.0, 0.16, 0.79, 0.83, 1.09, 1.14], "bonded_neighbours_Å": {"Ni23": "P78 2.31, Cl61 2.36, Cl66 2.39, Cl58 2.45, Cl57 2.47, Cl48 2.49"}, "bonds_that_tie_it_to_the_surface_Å": {"Ni23": [2.36, 2.39, 2.45, 2.47, 2.49]}, "ligands'_bonds_to_metal_atoms_Å": ["dmpe: P73–Ni24 2.32, P78–Ni23 2.31"], "rise_from_its_starting_place_Å": 0.29, "bader_charges_e": {"Ni23": 1.0, "P73": 1.75, "P78": 1.75, "sum over the ligands": 0.49}, "moments_muB": {"cell": 48.0, "Ni23": 1.54, "sizes on the other Ni": "1.54 to 1.62"}, "gap_eV": {"r²SCAN+rVV10": 1.29, "HSE06-D3(BJ)": 3.1}, "band_edges_from_the_vacuum_eV": {"r²SCAN+rVV10": {"highest_filled": -4.74, "lowest_empty": -3.45}, "HSE06-D3(BJ)": {"highest_filled": -5.5, "lowest_empty": -2.4}}, "dipole_e_Å": 1.4, "positions_Å": "Ni23 9.65 2.02 13.77; Ni24 12.63 0.17 13.82; Cl48 9.75 2.11 11.28; Cl57 9.10 4.42 13.55; Cl58 12.05 2.54 13.60; Cl61 10.32 -0.24 13.86; Cl66 7.28 1.72 13.68; P73 13.06 0.53 16.07; C74 14.00 -0.81 16.87; C75 14.09 2.00 16.41; C76 11.67 0.73 17.27; C77 10.89 2.04 17.19; P78 9.42 2.06 16.07; C79 8.53 3.51 16.72; C80 8.43 0.67 16.70; H81 14.93 -0.96 16.31; H82 13.43 -1.74 16.83; H83 14.24 -0.56 17.90; H84 14.18 2.17 17.49; H85 13.68 2.88 15.92; H86 15.08 1.83 15.99; H87 12.13 0.65 18.26; H88 11.02 -0.14 17.15; H89 11.53 2.88 16.90; H90 10.50 2.28 18.18; H91 7.56 3.58 16.23; H92 8.37 3.41 17.80; H93 9.08 4.42 16.51; H94 8.42 0.66 17.79; H95 7.41 0.78 16.33; H96 8.82 -0.27 16.32"}, {"state": "dmpe", "formula": "P₂C₆H₁₆", "bader_charges_e": {"P6": 1.57}}, {"state": "the surface without its Ni atom and 2 Cl", "formula": "Ni₂₃Cl₄₆", "other_starts_relaxed_by_dft_lie_higher_by_eV": [0.0, 1.11], "bonded_neighbours_Å": {"Cl47": "Ni19 2.32, Ni16 2.32", "Cl57": "Ni23 2.20, Ni19 2.41", "Cl56": "Ni22 2.20, Ni16 2.41", "Ni23": "Cl57 2.20, Cl59 2.24, Cl60 2.29, Cl58 2.30", "Ni22": "Cl56 2.20, Cl63 2.24, Cl54 2.29, Cl45 2.29", "Cl59": "Ni23 2.24, Ni17 2.34", "Ni21": "Cl52 2.36, Cl53 2.37, Cl55 2.38, Cl58 2.40, Cl33 2.40, Cl60 2.44", "Ni17": "Cl61 2.29, Cl33 2.32, Cl59 2.34, Cl48 2.39, Cl60 2.41"}, "moments_muB": {"cell": 46.0, "sizes on the other Ni": "1.59 to 1.64"}, "gap_eV": {"r²SCAN+rVV10": 1.41, "HSE06-D3(BJ)": 3.27}, "dipole_e_Å": 0.2, "positions_Å": "Ni17 15.47 -1.84 13.50; Ni21 15.00 0.59 11.11; Ni22 6.77 4.25 13.47; Ni23 12.85 0.17 13.47; Cl47 9.73 2.09 11.12; Cl56 8.97 4.28 13.61; Cl57 12.05 2.21 13.61; Cl59 13.18 -2.00 13.97"}, {"state": "NiCl₂(dmpe)", "formula": "NiP₂C₆H₁₆Cl₂", "other_starts_relaxed_by_dft_lie_higher_by_eV": [0.28], "bonded_neighbours_Å": {"Ni1": "P9 2.09, P4 2.09, Cl2 2.18, Cl3 2.18"}, "bader_charges_e": {"Ni1": 0.45, "Cl2": -0.61, "Cl3": -0.61, "P4": 1.9, "P9": 1.9}, "homo_lumo_gap_eV": {"r²SCAN+rVV10": 2.82, "HSE06-D3(BJ)": 4.51}, "positions_Å": "Ni1 8.78 7.63 10.51; Cl2 9.56 6.89 12.41; Cl3 6.81 6.70 10.62; P4 10.59 8.67 10.33; C5 11.10 9.76 11.68; C6 12.03 7.61 10.03; C7 10.50 9.79 8.86; C8 9.66 9.10 7.79; P9 8.21 8.31 8.62; C10 7.60 7.11 7.41; C11 6.93 9.60 8.65; H12 12.00 10.32 11.39; H13 10.30 10.46 11.91; H14 11.30 9.15 12.56; H15 12.12 6.93 10.87; H16 12.94 8.21 9.93; H17 11.89 7.03 9.12; H18 11.50 10.06 8.50; H19 10.02 10.71 9.19; H20 10.22 8.29 7.31; H21 9.34 9.78 6.99; H22 6.66 6.69 7.77; H23 7.45 7.59 6.44; H24 8.32 6.30 7.30; H25 7.27 10.46 9.22; H26 6.05 9.19 9.14; H27 6.67 9.92 7.63"}, {"state": "NiCl₂", "formula": "NiCl₂", "bonded_neighbours_Å": {"Ni1": "Cl3 2.04, Cl2 2.04"}, "bader_charges_e": {"Ni1": 0.99, "Cl3": -0.49}, "moments_muB": {"molecule": 2.0, "Ni1": 1.55, "Cl2": 0.22, "Cl3": 0.22}}]}, "run_times": ["r²SCAN+rVV10 relaxation in our DFT code, with the learned potential PET-MAD choosing the steps, 14 runs (69 to 96 atoms): 149 to 781 s each on 16 vCPUs (AMD EPYC, Intel Xeon).", "r²SCAN+rVV10 single point in our DFT code, with a search for lower electronic states, 14 runs (69 to 96 atoms): 85 to 347 s each on 16 vCPUs (AMD EPYC, Intel Xeon).", "search for low forms with the learned potential PET-MAD and D3(BJ), 4 runs (69 to 96 atoms): 625 to 974 s each on 16 vCPUs (AMD EPYC, Intel Xeon).", "search for low forms with the learned potential PET-MAD and D3(BJ), 3 runs (69 to 72 atoms): 618 to 865 s each on 32 vCPUs (AMD EPYC, Intel Xeon).", "rev-vdW-DF2 single point in our DFT code, with a search for lower electronic states, 4 runs (69 to 96 atoms): 80 to 165 s each on 16 vCPUs (AMD EPYC, AMD EPYC 9755).", "RPBE single point in our DFT code, with a search for lower electronic states, 4 runs (69 to 96 atoms): 42 to 94 s each on 16 vCPUs (AMD EPYC, AMD EPYC 9755).", "HSE06-D3(BJ) single point in our DFT code, with a search for lower electronic states, 3 runs (69 to 72 atoms): 21 to 25 s each on one H200.", "ωB97M-V single point in our DFT code, with a search for lower electronic states, 3 runs (69 to 72 atoms): 49 to 63 s each on one H200.", "anneals by molecular dynamics, and relaxations with a learned potential, and not DFT, 3 runs (69 to 96 atoms): 98 to 121 s each on one shared H100.", "HSE06-D3(BJ) single point in our DFT code, with a search for lower electronic states (96 atoms): 27 s on one H100.", "ωB97M-V single point in our DFT code, with a search for lower electronic states (96 atoms): 54 s on one H100.", "search for a molecule's low forms with the learned potential OrbMol-v2, 3 runs (3 to 27 atoms): 17 to 83 s each on 8 vCPUs (AMD EPYC, Intel Xeon).", "r²SCAN+rVV10 relaxation of a molecule in our DFT code, with the learned potential OrbMol-v2 choosing the steps, 4 runs (3 to 27 atoms): 48 to 174 s each on 16 vCPUs (AMD EPYC, Intel Xeon).", "r²SCAN+rVV10 single point of a molecule in our DFT code, with a search for lower electronic states, 3 runs (24 to 27 atoms): 134 to 174 s each on 16 vCPUs (AMD EPYC, Intel Xeon).", "rev-vdW-DF2 single point of a molecule in our DFT code, with a search for lower electronic states, 2 runs (24 to 27 atoms): 59 to 66 s each on 16 vCPUs (Intel Xeon).", "RPBE single point of a molecule in our DFT code, with a search for lower electronic states, 2 runs (24 to 27 atoms): 31 to 43 s each on 16 vCPUs (Intel Xeon).", "HSE06-D3(BJ) single point of a molecule in our DFT code, with a search for lower electronic states, 2 runs (24 to 27 atoms): 12 to 15 s each on one H100.", "ωB97M-V single point of a molecule in our DFT code, with a search for lower electronic states, 2 runs (24 to 27 atoms): 19 to 38 s each on one H100.", "r²SCAN+rVV10 single point of a molecule in our DFT code, with a search for lower electronic states (3 atoms): 88 s on 8 vCPUs (AMD EPYC).", "rev-vdW-DF2 single point of a molecule in our DFT code, with a search for lower electronic states (3 atoms): 54 s on 8 vCPUs (AMD EPYC).", "RPBE single point of a molecule in our DFT code, with a search for lower electronic states (3 atoms): 25 s on 8 vCPUs (AMD EPYC).", "HSE06-D3(BJ) single point of a molecule in our DFT code, with a search for lower electronic states (3 atoms): 13 s on one H200.", "ωB97M-V single point of a molecule in our DFT code, with a search for lower electronic states (3 atoms): 22 s on one H200.", "r²SCAN+rVV10 single point of the bulk crystal in our DFT code, with a search for lower electronic states (3 atoms): 4 s on 16 vCPUs (AMD EPYC).", "rev-vdW-DF2 single point of the bulk crystal in our DFT code, with a search for lower electronic states (3 atoms): 5 s on 16 vCPUs (AMD EPYC).", "RPBE single point of the bulk crystal in our DFT code, with a search for lower electronic states (3 atoms): 4 s on 16 vCPUs (AMD EPYC).", "HSE06-D3(BJ) single point of the bulk crystal in our DFT code, with a search for lower electronic states (3 atoms): 46 s on 16 vCPUs (AMD EPYC).", "ωB97M-V single point of the bulk crystal in our DFT code, with a search for lower electronic states (3 atoms): 14 s on one H200."]}